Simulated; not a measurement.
{"material": "KTa₀.₅Nb₀.₅O₃/AgTaO₃ on SrTiO₃(001)", "family": "junctions of perovskite oxides", "design": {"substrate": "SrTiO3", "face": "001", "first": "KTa0.5Nb0.5O3", "second": "AgTaO3"}, "junction": "KTa₀.₅Nb₀.₅O₃/AgTaO₃ on SrTiO₃(001)", "structure": "perovskite", "substrate": "SrTiO₃", "face": "(001)", "method": {"program": "dft", "version": "0.2.0 for most permittivities and relaxations of superlattices", "settings": "PAW at 520 eV. Each layer is relaxed in r²SCAN as a strained bulk crystal. Its band edges are those of a dielectric-dependent hybrid, which is PBE0 with its share of exact exchange set once to the inverse of the layer's electronic permittivity in r²SCAN. r²SCAN adds the shifts from a finer k-mesh and from spin–orbit coupling. The potentials at the atoms of an r²SCAN superlattice line up the two layers, whose middles are held while the interfaces relax, and the barriers are the mean of its two interfaces'."}, "check_against_measurements": {"summary": "The barrier for holes was compared with five measured junctions (Schafranek et al., 2011; Treske et al., 2015; Baniecki et al., 2017; Kim et al., 2019; Hoffmann et al., 2026), which are too few for a verdict. Two of the five are photoemission values that their authors think 0.3 and 0.4 eV too small, and two more junctions were left out since laboratories disagree. Its mean error was 0.58 eV in a value, more than the measured values' mean size of 0.34 eV, and 0.43 eV in a change between two junctions, which beats predicting no change (0.73 eV) only through one of the five. Two barriers calculated as 1.1 eV were measured as 0.16 and 0.30 eV, and one calculated as −0.54 eV as 0.15 eV. HSE06, which hadn't been chosen beforehand, did better on the same five, with 0.37 eV in a value and 0.16 eV in a change. The barrier for electrons did worse than predicting no change, with a mean error of 1.2 eV on six junctions, whose values were derived from valence offsets and gaps, or from tunnelling fits that their authors call underestimates (Kim et al., 2017 and 2019; Cho et al., 2021). Alloys and the gaps are unchecked.", "properties": {"barrier for holes": {"bar": "missed, with too few cases, an error in a change of 0.43 eV, against a bar of 0.35 and 0.73 for predicting no change, and an error in a value of 0.58 eV, against a bar of 0.17", "least_change_taken_as_resolved": "0.75 eV"}}, "failed": {"barrier for electrons": "an error in a change of 0.83 eV, against a bar of 0.13 and 0.27 for predicting no change"}}, "warnings": "An alloy is one small ordered cell, the interfaces are undoped, and the atoms don't vibrate. Whether a layer could be grown, or would relax its strain, separate or take another structure, is untested. Each bulk layer keeps a centre of inversion, so a ferroelectric is calculated unpolarised. The superlattice's free planes can polarise. In five junctions with a titanate, barring their moves in the plane changed the r²SCAN line-up by up to 0.05 eV. Relaxed in the DFT code's r²SCAN, eleven alloys' lattice constants lay from 0.1% below to 0.8% above the interpolated ones, so an alloy's strains can be out by that much. Two B cations in equal amounts are in rock-salt order, whose gap may be far from a random alloy's. The layers share an AO plane at one interface and a BO₂ plane at the other, and the barriers are the mean of the two. Those planes leave no charge even where the cations' valences differ, so any electron gas is left out.", "definitions": "The barrier for electrons is the second layer's conduction edge less the first's, and that for holes is the first's valence edge less the second's. Of the four methods, the last is the result, and the only one that the check against measurements speaks of. The substrate only sets the lattice in the plane. Strain is positive under tension, against a lattice that in an alloy is interpolated linearly between calculated ones.", "barriers_from_the_first_layer_into_the_second_eV": {"r²SCAN": {"electrons": 0.509, "holes": -0.505}, "HSE06": {"electrons": 0.573, "holes": -0.391}, "dielectric-dependent hybrid": {"electrons": 0.507, "holes": -0.558}, "that hybrid with spin–orbit coupling": {"electrons": 0.57, "holes": -0.663}}, "calculated_alignment": "staggered (type II)", "layers": [{"material": "KTa₀.₅Nb₀.₅O₃", "is_an_ordered_model_of_an_alloy": true, "strains_along_the_cell_vectors_in_the_plane_percent": [-2.18, -2.18], "principal_strains_in_the_plane_percent": [-2.18, -2.18], "strain_along_the_growth_percent": 0.86, "mean_bonds_A": {"Ta–O": 1.972, "Nb–O": 1.974}, "mean_B_O_B_angles_degrees": {"in the plane": 179.9, "across the plane": 180.0}, "electronic_permittivity_r2scan": 5.23, "share_of_exact_exchange": 0.191, "orbitals_of_the_edges_r2scan": {"valence": {"O 2p": 0.999}, "conduction": {"Ta 5d": 0.428, "Nb 4d": 0.568}}, "gap_eV": {"r²SCAN": 2.3, "HSE06": 3.226, "dielectric-dependent hybrid": 3.461, "that hybrid with spin–orbit coupling": 3.378}, "structure_before_relaxing_A": {"symbols": ["O", "O", "O", "O", "O", "O", "O", "O", "O", "O", "O", "O", "Ta", "Nb", "Nb", "Ta", "K", "K", "K", "K"], "cell": [[5.524, 0.0, 0.0], [0.0, 5.524, 0.0], [0.0, 0.0, 8.092222]], "positions": [[1.2429, 1.5191, -0.202307], [4.0049, 1.2429, 0.202307], [1.5191, 4.2811, -0.202307], [4.2811, 4.0049, 0.202307], [0.276198, 0.0, 2.023055], [2.485802, 2.762, 2.023055], [1.2429, 1.5191, 4.248418], [4.0049, 1.2429, 3.843804], [1.5191, 4.2811, 4.248418], [4.2811, 4.0049, 3.843804], [-0.276198, 0.0, 6.069166], [3.038198, 2.762, 6.069166], [0.0, 0.0, 0.0], [2.762, 2.762, 0.0], [0.0, 0.0, 4.046111], [2.762, 2.762, 4.046111], [2.762, 0.0, 2.023055], [0.0, 2.762, 2.023055], [2.762, 0.0, 6.069166], [0.0, 2.762, 6.069166]]}, "structure_after_relaxing_A": {"symbols": ["O", "O", "O", "O", "O", "O", "O", "O", "O", "O", "O", "O", "Ta", "Nb", "Nb", "Ta", "K", "K", "K", "K"], "cell": [[5.524, 0.0, 0.0], [0.0, 5.524, 0.0], [0.000159, 0.0, 8.055068]], "positions": [[1.381514, 1.382633, 8.055112], [4.141329, 1.381298, -6.7e-05], [1.382831, 4.142702, 8.055135], [4.142646, 4.141367, -4.4e-05], [-2.8e-05, -3.6e-05, 2.007896], [2.762108, 2.761964, 2.019638], [1.379409, 1.380702, 4.027467], [4.143434, 1.379367, 4.027578], [1.380726, 4.144633, 4.02749], [4.144751, 4.143298, 4.027601], [5.524188, 3.6e-05, 6.047172], [2.762051, 2.762036, 6.03543], [0.0, -0.0, 0.0], [2.762, 2.762, 0.0], [8e-05, -0.0, 4.027534], [2.76208, 2.762, 4.027534], [2.762051, -1.1e-05, 2.01378], [2.8e-05, 2.761989, 2.013754], [2.762108, 1.1e-05, 6.041288], [0.000131, 2.762011, 6.041314]]}}, {"material": "AgTaO₃", "is_an_ordered_model_of_an_alloy": false, "strains_along_the_cell_vectors_in_the_plane_percent": [-0.54, -0.54], "principal_strains_in_the_plane_percent": [-0.54, -0.54], "strain_along_the_growth_percent": 0.44, "mean_bonds_A": {"Ta–O": 1.987}, "mean_B_O_B_angles_degrees": {"in the plane": 159.7, "across the plane": 163.9}, "electronic_permittivity_r2scan": 5.94, "share_of_exact_exchange": 0.168, "orbitals_of_the_edges_r2scan": {"valence": {"O 2p": 0.431, "Ag 4d": 0.563}, "conduction": {"Ta 5d": 1.0}}, "gap_eV": {"r²SCAN": 2.304, "HSE06": 3.408, "dielectric-dependent hybrid": 3.41, "that hybrid with spin–orbit coupling": 3.285}, "structure_before_relaxing_A": {"symbols": ["O", "O", "O", "O", "O", "O", "O", "O", "O", "O", "O", "O", "Ta", "Ta", "Ta", "Ta", "Ag", "Ag", "Ag", "Ag"], "cell": [[5.524, 0.0, 0.0], [0.0, 5.524, 0.0], [0.0, 0.0, 7.879565]], "positions": [[1.2429, 1.5191, -0.197003], [4.0049, 1.2429, 0.197003], [1.5191, 4.2811, -0.197003], [4.2811, 4.0049, 0.197003], [0.276181, 0.0, 1.969891], [2.485819, 2.762, 1.969891], [1.5191, 1.2429, 4.136785], [4.2811, 1.5191, 3.74278], [1.2429, 4.0049, 4.136785], [4.0049, 4.2811, 3.74278], [-0.276181, 0.0, 5.909673], [3.038181, 2.762, 5.909673], [0.0, 0.0, 0.0], [2.762, 2.762, 0.0], [0.0, 0.0, 3.939782], [2.762, 2.762, 3.939782], [2.762, 0.0, 1.969891], [0.0, 2.762, 1.969891], [2.762, 0.0, 5.909673], [0.0, 2.762, 5.909673]]}, "structure_after_relaxing_A": {"symbols": ["O", "O", "O", "O", "O", "O", "O", "O", "O", "O", "O", "O", "Ta", "Ta", "Ta", "Ta", "Ag", "Ag", "Ag", "Ag"], "cell": [[5.524, 0.0, 0.0], [0.0, 5.524, 0.0], [0.0, 0.136939, 7.888269]], "positions": [[1.178247, 1.719462, 7.688302], [3.940247, 1.179477, 0.199967], [1.583753, 4.481462, 7.688302], [4.345753, 3.941477, 0.199967], [0.27963, 0.034235, 1.972067], [2.48237, 2.796235, 1.972067], [1.583753, 1.247947, 4.144102], [4.345753, 1.650993, 3.744168], [1.178247, 4.009947, 4.144102], [3.940247, 4.412993, 3.744168], [5.24437, 0.102704, 5.916202], [3.04163, 2.864704, 5.916202], [0.0, 0.0, 0.0], [2.762, 2.762, 0.0], [0.0, 0.06847, 3.944135], [2.762, 2.83047, 3.944135], [2.748372, 0.034235, 1.972067], [0.013628, 2.796235, 1.972067], [2.775628, 0.102704, 5.916202], [-0.013628, 2.864704, 5.916202]]}}], "superlattice": {"thicknesses_A": {"AgTaO₃": 21.7, "KTa₀.₅Nb₀.₅O₃": 26.2}, "atoms_held": [1, 3, 6, 8, 11, 14, 17, 20, 23, 26, 29, 31, 34, 36, 39, 42, 45, 48, 51, 53, 56, 59, 63, 66, 70, 73, 76, 79, 82, 85, 89, 92, 95, 98, 102, 105, 108, 111, 115, 118], "structure_before_relaxing_A": {"symbols": ["O", "O", "O", "O", "O", "O", "O", "O", "O", "O", "O", "O", "O", "O", "O", "O", "O", "O", "O", "O", "O", "O", "O", "O", "O", "O", "O", "O", "O", "O", "O", "O", "O", "Ta", "Ta", "Ta", "Ta", "Ta", "Ta", "Ta", "Ta", "Ta", "Ta", "Ta", "Ag", "Ag", "Ag", "Ag", "Ag", "Ag", "Ag", "Ag", "Ag", "Ag", "Ag", "O", "O", "O", "O", "O", "O", "O", "O", "O", "O", "O", "O", "O", "O", "O", "O", "O", "O", "O", "O", "O", "O", "O", "O", "O", "O", "O", "O", "O", "O", "O", "O", "O", "O", "O", "O", "O", "O", "O", "Ta", "Ta", "Ta", "Nb", "Nb", "Nb", "Nb", "Nb", "Nb", "Nb", "Ta", "Ta", "Ta", "K", "K", "K", "K", "K", "K", "K", "K", "K", "K", "K", "K", "K"], "cell": [[5.524, 0.0, 0.0], [0.0, 5.524, 0.0], [0.000517, 0.376582, 47.871711]], "positions": [[1.178764, 1.959105, 47.671744], [1.178247, 1.719462, 7.688302], [1.178247, 1.856401, 15.576571], [3.940247, 1.316416, 8.088236], [3.940247, 1.453355, 15.976505], [1.58427, 4.721105, 47.671744], [1.583753, 4.481462, 7.688302], [1.583753, 4.618401, 15.576571], [4.345753, 4.078416, 8.088236], [4.345753, 4.215355, 15.976505], [0.27963, 0.034235, 1.972067], [0.27963, 0.171174, 9.860336], [0.27963, 0.308113, 17.748605], [2.48237, 2.796235, 1.972067], [2.48237, 2.933174, 9.860336], [2.48237, 3.070113, 17.748605], [1.583753, 1.247947, 4.144102], [1.583753, 1.384886, 12.032371], [1.583753, 1.521825, 19.92064], [4.345753, 1.650993, 3.744168], [4.345753, 1.787932, 11.632437], [4.345753, 1.924871, 19.520706], [1.178247, 4.009947, 4.144102], [1.178247, 4.146886, 12.032371], [1.178247, 4.283825, 19.92064], [3.940247, 4.412993, 3.744168], [3.940247, 4.549932, 11.632437], [3.940247, 4.686871, 19.520706], [5.24437, 0.102704, 5.916202], [5.24437, 0.239643, 13.804471], [3.04163, 2.864704, 5.916202], [3.04163, 3.001643, 13.804471], [3.04163, 3.138582, 21.69274], [0.0, -0.0, -0.0], [5.524, 0.136939, 7.888269], [5.524, 0.273878, 15.776538], [2.762, 2.898939, 7.888269], [2.762, 3.035878, 15.776538], [5.524, 0.06847, 3.944135], [5.524, 0.205409, 11.832404], [5.524, 0.342348, 19.720673], [2.762, 2.83047, 3.944135], [2.762, 2.967409, 11.832404], [2.762, 3.104348, 19.720673], [2.748372, 0.034235, 1.972067], [2.748372, 0.171174, 9.860336], [2.748372, 0.308113, 17.748605], [0.013628, 2.796235, 1.972067], [0.013628, 2.933174, 9.860336], [0.013628, 3.070113, 17.748605], [2.775628, 0.102704, 5.916202], [2.775628, 0.239643, 13.804471], [5.510372, 2.864704, 5.916202], [5.510372, 3.001643, 13.804471], [5.510372, 3.138582, 21.69274], [1.381394, 1.759215, 23.706551], [1.381553, 1.759215, 31.761619], [1.381712, 1.759215, 39.816687], [4.141368, 1.75788, 23.70644], [4.141527, 1.75788, 31.761508], [4.141686, 1.75788, 39.816576], [4.141845, 1.75788, 47.871644], [1.382711, 4.519284, 23.706574], [1.38287, 4.519284, 31.761642], [1.383029, 4.519284, 39.81671], [4.142685, 4.517949, 23.706463], [4.142844, 4.517949, 31.761531], [4.143003, 4.517949, 39.816599], [4.143162, 4.517949, 47.871667], [5.524011, 0.376546, 25.714403], [5.52417, 0.376546, 33.769471], [5.524329, 0.376546, 41.824539], [2.762147, 3.138546, 25.726145], [2.762306, 3.138546, 33.781213], [2.762465, 3.138546, 41.836281], [1.379448, 1.757284, 27.733974], [1.379607, 1.757284, 35.789042], [1.379766, 1.757284, 43.84411], [4.143473, 1.755949, 27.734085], [4.143632, 1.755949, 35.789153], [4.143791, 1.755949, 43.844221], [1.380765, 4.521215, 27.733997], [1.380924, 4.521215, 35.789065], [1.381083, 4.521215, 43.844133], [4.14479, 4.51988, 27.734108], [4.144949, 4.51988, 35.789176], [4.145108, 4.51988, 43.844244], [5.524068, 0.376618, 21.698611], [5.524227, 0.376618, 29.753679], [5.524386, 0.376618, 37.808747], [0.000545, 0.376618, 45.863815], [2.76209, 3.138618, 29.741937], [2.762249, 3.138618, 37.797005], [2.762408, 3.138618, 45.852073], [5.524039, 0.376582, 23.706507], [5.524198, 0.376582, 31.761575], [5.524357, 0.376582, 39.816643], [2.762039, 3.138582, 23.706507], [2.762198, 3.138582, 31.761575], [2.762357, 3.138582, 39.816643], [2.762, 2.762, 0.0], [5.524119, 0.376582, 27.734041], [5.524278, 0.376582, 35.789109], [5.524437, 0.376582, 43.844177], [2.762119, 3.138582, 27.734041], [2.762278, 3.138582, 35.789109], [2.762437, 3.138582, 43.844177], [2.76209, 0.376571, 25.720287], [2.762249, 0.376571, 33.775355], [2.762408, 0.376571, 41.830423], [5.524067, 3.138571, 25.720261], [5.524226, 3.138571, 33.775329], [5.524385, 3.138571, 41.830397], [2.761988, 0.376593, 21.692727], [2.762147, 0.376593, 29.747795], [2.762306, 0.376593, 37.802863], [2.762465, 0.376593, 45.857931], [5.52417, 3.138593, 29.747821], [5.524329, 3.138593, 37.802889], [5.524488, 3.138593, 45.857957]]}, "structure_after_relaxing_A": {"symbols": ["O", "O", "O", "O", "O", "O", "O", "O", "O", "O", "O", "O", "O", "O", "O", "O", "O", "O", "O", "O", "O", "O", "O", "O", "O", "O", "O", "O", "O", "O", "O", "O", "O", "Ta", "Ta", "Ta", "Ta", "Ta", "Ta", "Ta", "Ta", "Ta", "Ta", "Ta", "Ag", "Ag", "Ag", "Ag", "Ag", "Ag", "Ag", "Ag", "Ag", "Ag", "Ag", "O", "O", "O", "O", "O", "O", "O", "O", "O", "O", "O", "O", "O", "O", "O", "O", "O", "O", "O", "O", "O", "O", "O", "O", "O", "O", "O", "O", "O", "O", "O", "O", "O", "O", "O", "O", "O", "O", "O", "Ta", "Ta", "Ta", "Nb", "Nb", "Nb", "Nb", "Nb", "Nb", "Nb", "Ta", "Ta", "Ta", "K", "K", "K", "K", "K", "K", "K", "K", "K", "K", "K", "K", "K"], "cell": [[5.524, 0.0, 0.0], [0.0, 5.524, 0.0], [0.000517, 0.376582, 47.871711]], "positions": [[1.264076, 1.867072, 47.761454], [1.178247, 1.719462, 7.688302], [1.167047, 1.869246, 15.608737], [3.940247, 1.316416, 8.088236], [3.92704, 1.441233, 15.978248], [1.505955, 4.632347, 47.76023], [1.583753, 4.481462, 7.688302], [1.596268, 4.632478, 15.576402], [4.345753, 4.078416, 8.088236], [4.367194, 4.196429, 15.947357], [0.210148, 0.001321, 1.974154], [0.27963, 0.171174, 9.860336], [0.230999, 0.279509, 17.747648], [2.552793, 2.772349, 1.976863], [2.48237, 2.933174, 9.860336], [2.530481, 3.136849, 17.743073], [1.601015, 1.225734, 4.115447], [1.583753, 1.384886, 12.032371], [1.56084, 1.546523, 19.775397], [4.371997, 1.671928, 3.763738], [4.345753, 1.787932, 11.632437], [4.32598, 1.912674, 19.608262], [1.160361, 3.987291, 4.119125], [1.178247, 4.146886, 12.032371], [1.178456, 4.289163, 19.933006], [3.913007, 4.435055, 3.767156], [3.940247, 4.549932, 11.632437], [3.93719, 4.694782, 19.604165], [5.253752, 0.094069, 5.917785], [5.24437, 0.239643, 13.804471], [3.033812, 2.85414, 5.918918], [3.04163, 3.001643, 13.804471], [2.904996, 3.092984, 21.711412], [-0.003162, 0.049651, -0.007316], [5.524, 0.136939, 7.888269], [5.52745, 0.25298, 15.772342], [2.762, 2.898939, 7.888269], [2.766863, 3.021443, 15.775627], [5.523442, 0.092172, 3.945059], [5.524, 0.205409, 11.832404], [5.531821, 0.311187, 19.720348], [2.762377, 2.855285, 3.946927], [2.762, 2.967409, 11.832404], [2.757084, 3.079816, 19.720318], [2.752649, 0.06926, 1.949546], [2.748372, 0.171174, 9.860336], [2.751338, 0.294237, 17.752991], [0.008062, 2.823274, 1.947965], [0.013628, 2.933174, 9.860336], [0.008708, 3.047012, 17.767387], [2.774493, 0.10653, 5.916109], [2.775628, 0.239643, 13.804471], [5.511704, 2.867863, 5.916329], [5.510372, 3.001643, 13.804471], [5.518958, 3.080777, 21.745118], [1.360848, 1.763997, 23.687759], [1.381553, 1.759215, 31.761619], [1.383904, 1.759595, 39.810635], [4.117843, 1.721051, 23.793019], [4.141527, 1.75788, 31.761508], [4.142911, 1.760585, 39.818524], [3.990475, 1.590611, 47.950545], [1.375718, 4.50055, 23.664552], [1.38287, 4.519284, 31.761642], [1.383376, 4.521451, 39.810975], [4.132281, 4.512248, 23.755284], [4.142844, 4.517949, 31.761531], [4.144751, 4.519151, 39.818846], [4.30209, 4.348689, 47.948374], [5.55824, 0.357809, 25.721151], [5.52417, 0.376546, 33.769471], [5.536617, 0.38159, 41.821298], [2.738459, 3.136306, 25.734599], [2.762306, 3.138546, 33.781213], [2.750008, 3.142573, 41.83187], [1.380155, 1.751013, 27.746946], [1.379607, 1.757284, 35.789042], [1.389852, 1.754102, 43.858319], [4.14599, 1.748838, 27.726502], [4.143632, 1.755949, 35.789153], [4.151222, 1.769175, 43.814726], [1.381052, 4.51191, 27.753755], [1.380924, 4.521215, 35.789065], [1.375038, 4.52123, 43.857489], [4.143773, 4.515542, 27.731758], [4.144949, 4.51988, 35.789176], [4.142118, 4.530203, 43.813196], [5.441274, 0.419596, 21.717844], [5.521192, 0.37374, 29.756418], [5.524386, 0.376618, 37.808747], [-0.059195, 0.376594, 45.859222], [2.768393, 3.13312, 29.745504], [2.762249, 3.138618, 37.797005], [2.820432, 3.142089, 45.844506], [5.534216, 0.349735, 23.714241], [5.524198, 0.376582, 31.761575], [5.522341, 0.381734, 39.813202], [2.78747, 3.106384, 23.716658], [2.762198, 3.138582, 31.761575], [2.758634, 3.143689, 39.814724], [2.744927, 2.816912, -0.005394], [5.533312, 0.364506, 27.738299], [5.524278, 0.376582, 35.789109], [5.514871, 0.394624, 43.836436], [2.767937, 3.127425, 27.738825], [2.762278, 3.138582, 35.789109], [2.759888, 3.156848, 43.83925], [2.767068, 0.359865, 25.734445], [2.762249, 0.376571, 33.775355], [2.76036, 0.384578, 41.824588], [5.530455, 3.123152, 25.726219], [5.524226, 3.138571, 33.775329], [5.522709, 3.146772, 41.824476], [2.758139, 0.326087, 21.750137], [2.764909, 0.371872, 29.750885], [2.762306, 0.376593, 37.802863], [2.754278, 0.406903, 45.829372], [5.526146, 3.133697, 29.750651], [5.524329, 3.138593, 37.802889], [5.526092, 3.164824, 45.8299]]}}, "run_times": ["r²SCAN relaxation of a strained layer in the DFT code, 4 runs (20 atoms): 31 to 69 s each on 16 vCPUs (AMD EPYC, Intel Xeon).", "r²SCAN bands and permittivity of a strained layer in the DFT code (20 atoms): 442 s on 16 vCPUs (AMD EPYC).", "r²SCAN, HSE06, dielectric-dependent hybrid and spin–orbit levels of a strained layer in the DFT code, 2 runs (20 atoms): 78 to 186 s each on 16 vCPUs (AMD EPYC).", "r²SCAN bands and permittivity of a strained layer in the DFT code (20 atoms): 121 s on 16 vCPUs (Intel Xeon).", "r²SCAN relaxation of the superlattice (120 atoms): 271 s on 16 vCPUs (AMD EPYC)."]}